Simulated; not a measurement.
{"formula": "CoFe2O4", "space_group": "Imma", "property": "the elastic constants, and the bulk, shear and Young's moduli", "method": {"name": "small strains, starting from the crystal as relaxed in r²SCAN", "program": "our DFT code", "run_in": "r²SCAN", "as_run": ["Our DFT code strained the relaxed crystal, in r²SCAN."], "by_quantity": ["elastic constant C₁₁, elastic constant C₁₂, elastic constant C₁₃, elastic constant C₃₃, elastic constant C₄₄, elastic constant C₆₆: r²SCAN; in the model cell's axes, which needn't be the real crystal's"], "in_general": "The cell is strained slightly along each independent direction, its atoms are relaxed, and the elastic constants are read from the stresses, in the ground state's own method and magnetic order. The moduli are Hill's means for a dense polycrystal at 0 K. They say how a perfect crystal gives at first, and nothing of when it yields or breaks. Our DFT code, VASP or ABINIT gives the forces and stresses, and our own scripts fit the constants to them. Outside our DFT code they also relax the atoms, and they correct VASP's stress for its cutoff.", "caveats": ["The ground state's runs didn't search the filling of the open d or f shell, so a state of lower energy, perhaps with a gap, may have been missed.", "The real crystal is a cubic spinel that is mostly inverse, with Co and Fe mixed on the octahedral sites. This is an ordered model of the wholly inverse one, in Imma, whose a and b axes lie at 45° to the cube's."]}, "notes": ["Our DFT code strained the relaxed crystal, in r²SCAN."], "values": {"bulk_modulus_in_GPa": 195, "shear_modulus_in_GPa": 70, "Young's_modulus_in_GPa": 188}, "structure": {"cell": {"a": 5.907, "b": 5.868, "c": 8.364}, "sites": [["Co", "4a", 0, 0, 0], ["Fe", "4c", 0.25, 0.25, 0.25], ["Fe", "4e", 0, 0.25, 0.6213], ["O", "8h", 0, 0.0138, 0.2499], ["O", "8i", 0.2415, 0.25, 0.0086]], "relaxed_in": "r²SCAN", "starting_structure": "a guess, made by putting its elements into the structure of NiFe2O4 from the Materials Project"}, "notes_on_the_results": {"notes": ["Elastic constants in GPa (atoms relaxed under strains of about 2%, x along a and y in the plane of a and b): C₁₁ = 316, C₁₂ = 132, C₁₃ = 149, C₂₂ = 301, C₂₃ = 155, C₃₃ = 266, C₄₄ = 73.0, C₅₅ = 78.3, C₆₆ = 55.4.", "A polycrystal, by Hill's mean: bulk modulus 195 GPa, shear modulus 70.1 GPa, Young's modulus 188 GPa, Poisson's ratio 0.34."]}, "run_times": {"this_calculation": ["Our DFT code, r²SCAN relaxation in a fixed cell for the elastic constants, 7 runs (14 atoms, 12×12×12 k-mesh, spin-polarised): from 8.3 min to 23 min (both of those: 5 steps) on 16 vCPUs, summing to 82 min."]}}